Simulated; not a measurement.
{"formula": "YZrAl2", "space_group": "Pmmm", "property": "magnetic moments under pressure", "method": {"name": "r²SCAN, from cells of slightly less and more volume with the shape and atoms relaxed, at 0 K", "program": "dft", "known_error": "In our tests of r²SCAN on three strongly magnetic metals, the net moment's fall with pressure was within 12% of the measured one in two of them, but three times too small in YFe₂, and in 29 crystals whose d ln m/d ln V was 1 or more, another meta-GGA found no magnetic order in half, and typically differed by a factor of two in the rest."}, "caution": "The crystal's structure or ground state is in some doubt; see the notes after the results.", "values": {"log_moment_slope_with_log_volume": 3.42, "hydrostatic_bulk_modulus_GPa": 79.3}, "structure": {"cell": {"a": 3.157, "b": 4.129, "c": 6.515}, "sites": [["Y", "1a", 0, 0, 0], ["Zr", "1c", 0, 0, 0.5], ["Al", "2t", 0.5, 0.5, 0.2803]], "relaxed_in": "r²SCAN", "starting_structure": "a calculated one from the Alexandria database"}, "ground_state": {"method": "r²SCAN", "program": "dft", "energy_above_hull_meV_per_atom": 93, "magnetic_order": "antiferromagnetic", "kind_of_order_is_decided_in_this_method": false}, "notes_on_the_results": {"notes": ["With 2% less and more volume (steps of 0.02 in ln V), and the shape and atoms relaxed, in the same magnetic order, the pressure changes by +1.64 and −1.53 GPa, which is a bulk modulus of 79.3 GPa. Each 1% of volume changes a by 0.40%, b by 0.22% and c by 0.38%.", "The integral of the spin density's size, which is 0.14 μB per atom, changes by −6.93% when squeezed and by +6.77% when stretched, so d ln m/d ln V is 3.42.", "The remaining notes are on the crystal's structure and ground state.", "The magnetic order is undecided, since the lowest states are too close to rank with confidence. DFT often gives a metal weak moments that the real one lacks, so this one's may not be real."]}, "run_times": {"this_property": ["r²SCAN relaxation in a fixed cell, 8 runs (8 atoms, 520 k-points, spin-polarised): from 11 s (1 step) to 22 s (3 steps) on 16 vCPUs (Intel Xeon), summing to 2.2 min."]}}